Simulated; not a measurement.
{"material": "amorphous Be₀.₇La₀.₃O₁.₁₅ on 4H-SiC", "family": "amorphous insulators on GaN and silicon carbide", "design": {"channel": "4H-SiC", "host": "Be", "guest": "La", "share": 0.3, "nitrogen": 0}, "what": "one periodic stack of amorphous Be₀.₇La₀.₃O₁.₁₅ and 4H-SiC(0001), with two interfaces", "formula": "Be37La16C120H24O73Si120", "method": "Quenched from the melt with the learned potential PET-MAD, and partly relaxed in r²SCAN with the channel's inner planes held. The barriers use this stack's line-up, HSE06 edges for the channel, and dielectric-dependent PBE0 edges for the vibrating glass. The channel is two mirrored halves, whose backs are capped with hydrogen and face each other across a gap.", "check_against_measurements": {"summary": "Barriers for holes were compared with 18 photoemission values from three groups, mostly of simple oxides on GaN. A change of insulator within one group's values was 0.63 eV off, against 1.03 eV for predicting no change, but among the metal oxides alone it was hardly better than predicting no change. Barriers for electrons failed the same check (1.6 eV off, no better than no change), and oxynitrides, the interface's own dipole and the other properties are unchecked.", "properties": {"barrier for holes": {"bar": "missed, with an error in a change of 0.63 eV, where 0.5 was allowed and predicting no change gives 1.03", "least_change_taken_as_resolved": "0.65 eV"}}, "failed": {"barrier for electrons": "an error in a change of 1.63 eV, against a bar of 0.50 and 1.60 for predicting no change"}}, "known_limit": "Against 12 measured cases on GaN and SiC, ten of this method's conduction edges were within about 0.8 eV, as often high as low. MgO's was about 3 eV too low, and that of an oxide of Al and Ti 1.5 eV too high. So a change in the barrier for electrons between insulators was no better than predicting none.", "caveats": ["By our own rule, a cell is partly crystallised if its cations' strongest Bragg peak is over half a perfect crystal's. Glassy ones have 0.15 to 0.4 of it, and some lie between.", "The hybrid's gaps of these glasses can miss those of real films by about 2 eV either way. Silica's is 9.9 eV against a measured 8.9 (Afanas'ev and Stesmans, 2000), and MgO's barriers on GaN are 2.3 eV for holes and 0.1 for electrons, against a measured 1.2 and 2.8 (Supardan and colleagues, 2019)."], "quench_ps": 13.8, "partly_crystallised": false, "strongest_bragg_peak_of_the_cations": 0.182, "barriers_ev": {"electrons": 1.769, "holes": 1.674}, "r2scan_gap_at_one_k_point_ev": 2.595, "largest_force_left_ev_angstrom": 0.089, "structure_from_learned_potential": {"lattice_angstrom": [[9.228, 5.328, 0.0], [-9.228, 5.328, 0.0], [0.0, 0.0, 44.568]], "sites_fractional": [["Si", 0.0003, 0.5018, 0.6138], ["Si", 0.1626, 0.8326, 0.6153], ["Si", 0.9926, 0.0008, 0.6148], ["Si", 0.1636, 0.3345, 0.6164], ["Si", 0.3314, 0.6706, 0.614], ["Si", 0.3332, 0.17, 0.6157], ["Si", 0.4991, 0.4989, 0.6145], ["Si", 0.6656, 0.8387, 0.6148], ["Si", 0.5, 0.0014, 0.6146], ["Si", 0.6601, 0.3296, 0.6152], ["Si", 0.8294, 0.6663, 0.6165], ["Si", 0.8341, 0.1704, 0.6131], ["C", 0.1648, 0.6687, 0.5999], ["C", 0.3316, 0.001, 0.6021], ["C", 0.1645, 0.1677, 0.6021], ["C", 0.331, 0.5009, 0.6021], ["C", 0.4986, 0.8349, 0.6004], ["C", 0.498, 0.3331, 0.5999], ["C", 0.665, 0.6698, 0.6017], ["C", 0.8301, 0.0019, 0.5997], ["C", 0.6655, 0.1675, 0.6005], ["C", 0.8297, 0.4987, 0.6021], ["C", 0.9968, 0.8343, 0.6017], ["C", 0.0006, 0.3355, 0.6001], ["Si", 0.1663, 0.6671, 0.558], ["Si", 0.333, 0.0002, 0.5588], ["Si", 0.1664, 0.1671, 0.5589], ["Si", 0.3325, 0.4998, 0.5588], ["Si", 0.4999, 0.8337, 0.5581], ["Si", 0.4997, 0.3331, 0.5581], ["Si", 0.6666, 0.6674, 0.5588], ["Si", 0.8326, 1.0, 0.5578], ["Si", 0.6663, 0.1668, 0.5581], ["Si", 0.8323, 0.4997, 0.5589], ["Si", 0.9993, 0.8333, 0.5588], ["Si", 0.0005, 0.3337, 0.558], ["C", 0.1667, 0.5, 0.5444], ["C", 0.3333, 0.8333, 0.5444], ["C", 0.1667, 1.0, 0.5444], ["C", 0.3333, 0.3333, 0.5444], ["C", 0.5, 0.6667, 0.5444], ["C", 0.5, 0.1667, 0.5444], ["C", 0.6667, 0.5, 0.5444], ["C", 0.8333, 0.8333, 0.5444], ["C", 0.6667, 1.0, 0.5444], ["C", 0.8333, 0.3333, 0.5444], ["C", 0.0, 0.6667, 0.5444], ["C", 0.0, 0.1667, 0.5444], ["Si", 0.1667, 0.5, 0.5019], ["Si", 0.3333, 0.8333, 0.5019], ["Si", 0.1667, 1.0, 0.5019], ["Si", 0.3333, 0.3333, 0.5019], ["Si", 0.5, 0.6667, 0.5019], ["Si", 0.5, 0.1667, 0.5019], ["Si", 0.6667, 0.5, 0.5019], ["Si", 0.8333, 0.8333, 0.5019], ["Si", 0.6667, 1.0, 0.5019], ["Si", 0.8333, 0.3333, 0.5019], ["Si", 0.0, 0.6667, 0.5019], ["Si", 0.0, 0.1667, 0.5019], ["C", 0.1667, 0.6667, 0.4877], ["C", 0.3333, 0.0, 0.4877], ["C", 0.1667, 0.1667, 0.4877], ["C", 0.3333, 0.5, 0.4877], ["C", 0.5, 0.8333, 0.4877], ["C", 0.5, 0.3333, 0.4877], ["C", 0.6667, 0.6667, 0.4877], ["C", 0.8333, 0.0, 0.4877], ["C", 0.6667, 0.1667, 0.4877], ["C", 0.8333, 0.5, 0.4877], ["C", 0.0, 0.8333, 0.4877], ["C", 0.0, 0.3333, 0.4877], ["Si", 0.1667, 0.6667, 0.4454], ["Si", 0.3333, 0.0, 0.4454], ["Si", 0.1667, 0.1667, 0.4454], ["Si", 0.3333, 0.5, 0.4454], ["Si", 0.5, 0.8333, 0.4454], ["Si", 0.5, 0.3333, 0.4454], ["Si", 0.6667, 0.6667, 0.4454], ["Si", 0.8333, 0.0, 0.4454], ["Si", 0.6667, 0.1667, 0.4454], ["Si", 0.8333, 0.5, 0.4454], ["Si", 0.0, 0.8333, 0.4454], ["Si", 0.0, 0.3333, 0.4454], ["C", 1.0, 0.5, 0.4314], ["C", 0.1667, 0.8333, 0.4314], ["C", 0.0, 0.0, 0.4314], ["C", 0.1667, 0.3333, 0.4314], ["C", 0.3333, 0.6667, 0.4314], ["C", 0.3333, 0.1667, 0.4314], ["C", 0.5, 0.5, 0.4314], ["C", 0.6667, 0.8333, 0.4314], ["C", 0.5, 1.0, 0.4314], ["C", 0.6667, 0.3333, 0.4314], ["C", 0.8333, 0.6667, 0.4314], ["C", 0.8333, 0.1667, 0.4314], ["Si", 1.0, 0.5, 0.3889], ["Si", 0.1667, 0.8333, 0.3889], ["Si", 0.0, 0.0, 0.3889], ["Si", 0.1667, 0.3333, 0.3889], ["Si", 0.3333, 0.6667, 0.3889], ["Si", 0.3333, 0.1667, 0.3889], ["Si", 0.5, 0.5, 0.3889], ["Si", 0.6667, 0.8333, 0.3889], ["Si", 0.5, 1.0, 0.3889], ["Si", 0.6667, 0.3333, 0.3889], ["Si", 0.8333, 0.6667, 0.3889], ["Si", 0.8333, 0.1667, 0.3889], ["C", 0.1667, 0.6667, 0.3748], ["C", 0.3333, 0.0, 0.3748], ["C", 0.1667, 0.1667, 0.3748], ["C", 0.3333, 0.5, 0.3748], ["C", 0.5, 0.8333, 0.3748], ["C", 0.5, 0.3333, 0.3748], ["C", 0.6667, 0.6667, 0.3748], ["C", 0.8333, 0.0, 0.3748], ["C", 0.6667, 0.1667, 0.3748], ["C", 0.8333, 0.5, 0.3748], ["C", 0.0, 0.8333, 0.3748], ["C", 0.0, 0.3333, 0.3748], ["H", 0.1667, 0.6667, 0.3507], ["H", 0.3333, 0.0, 0.3507], ["H", 0.1667, 0.1667, 0.3507], ["H", 0.3333, 0.5, 0.3507], ["H", 0.5, 0.8333, 0.3507], ["H", 0.5, 0.3333, 0.3507], ["H", 0.6667, 0.6667, 0.3507], ["H", 0.8333, 0.0, 0.3507], ["H", 0.6667, 0.1667, 0.3507], ["H", 0.8333, 0.5, 0.3507], ["H", 0.0, 0.8333, 0.3507], ["H", 0.0, 0.3333, 0.3507], ["Si", 0.0006, 0.5, 0.0019], ["Si", 0.1721, 0.8364, 0.0018], ["Si", 0.0078, 0.0025, 0.9996], ["Si", 0.1697, 0.3377, 0.0022], ["Si", 0.3408, 0.6673, 0.9996], ["Si", 0.3347, 0.1676, 0.9997], ["Si", 0.5011, 0.5007, 0.0003], ["Si", 0.6681, 0.8358, 1.0], ["Si", 0.502, 0.0021, 0.0006], ["Si", 0.6711, 0.3389, 0.9999], ["Si", 0.8407, 0.6736, 0.9999], ["Si", 0.8403, 0.1713, 0.999], ["C", 0.1717, 0.667, 0.0133], ["C", 0.3368, 0.0031, 0.0149], ["C", 0.1692, 0.1696, 0.0143], ["C", 0.337, 0.5023, 0.0151], ["C", 0.5016, 0.8349, 0.0144], ["C", 0.5024, 0.3342, 0.0134], ["C", 0.6699, 0.6682, 0.0133], ["C", 0.8384, 0.0023, 0.0125], ["C", 0.6713, 0.1697, 0.0128], ["C", 0.8364, 0.5048, 0.0146], ["C", 0.0053, 0.8369, 0.0148], ["C", 0.0021, 0.3349, 0.0154], ["Si", 0.168, 0.6667, 0.0565], ["Si", 0.3339, 0.0008, 0.0569], ["Si", 0.1668, 0.1668, 0.0567], ["Si", 0.3342, 0.5008, 0.057], ["Si", 0.4998, 0.8332, 0.0566], ["Si", 0.5003, 0.3334, 0.0563], ["Si", 0.6672, 0.6668, 0.0562], ["Si", 0.8344, 0.0006, 0.0559], ["Si", 0.6676, 0.1672, 0.0561], ["Si", 0.8335, 0.5009, 0.0568], ["Si", 0.0006, 0.834, 0.0569], ["Si", 0.9998, 0.3331, 0.0572], ["C", 0.1667, 0.5, 0.0705], ["C", 0.3333, 0.8333, 0.0705], ["C", 0.1667, 1.0, 0.0705], ["C", 0.3333, 0.3333, 0.0705], ["C", 0.5, 0.6667, 0.0705], ["C", 0.5, 0.1667, 0.0705], ["C", 0.6667, 0.5, 0.0705], ["C", 0.8333, 0.8333, 0.0705], ["C", 0.6667, 1.0, 0.0705], ["C", 0.8333, 0.3333, 0.0705], ["C", 0.0, 0.6667, 0.0705], ["C", 0.0, 0.1667, 0.0705], ["Si", 0.1667, 0.5, 0.113], ["Si", 0.3333, 0.8333, 0.113], ["Si", 0.1667, 1.0, 0.113], ["Si", 0.3333, 0.3333, 0.113], ["Si", 0.5, 0.6667, 0.113], ["Si", 0.5, 0.1667, 0.113], ["Si", 0.6667, 0.5, 0.113], ["Si", 0.8333, 0.8333, 0.113], ["Si", 0.6667, 1.0, 0.113], ["Si", 0.8333, 0.3333, 0.113], ["Si", 0.0, 0.6667, 0.113], ["Si", 0.0, 0.1667, 0.113], ["C", 0.1667, 0.6667, 0.1271], ["C", 0.3333, 0.0, 0.1271], ["C", 0.1667, 0.1667, 0.1271], ["C", 0.3333, 0.5, 0.1271], ["C", 0.5, 0.8333, 0.1271], ["C", 0.5, 0.3333, 0.1271], ["C", 0.6667, 0.6667, 0.1271], ["C", 0.8333, 0.0, 0.1271], ["C", 0.6667, 0.1667, 0.1271], ["C", 0.8333, 0.5, 0.1271], ["C", 0.0, 0.8333, 0.1271], ["C", 0.0, 0.3333, 0.1271], ["Si", 0.1667, 0.6667, 0.1695], ["Si", 0.3333, 0.0, 0.1695], ["Si", 0.1667, 0.1667, 0.1695], ["Si", 0.3333, 0.5, 0.1695], ["Si", 0.5, 0.8333, 0.1695], ["Si", 0.5, 0.3333, 0.1695], ["Si", 0.6667, 0.6667, 0.1695], ["Si", 0.8333, 0.0, 0.1695], ["Si", 0.6667, 0.1667, 0.1695], ["Si", 0.8333, 0.5, 0.1695], ["Si", 0.0, 0.8333, 0.1695], ["Si", 0.0, 0.3333, 0.1695], ["C", 1.0, 0.5, 0.1835], ["C", 0.1667, 0.8333, 0.1835], ["C", 0.0, 0.0, 0.1835], ["C", 0.1667, 0.3333, 0.1835], ["C", 0.3333, 0.6667, 0.1835], ["C", 0.3333, 0.1667, 0.1835], ["C", 0.5, 0.5, 0.1835], ["C", 0.6667, 0.8333, 0.1835], ["C", 0.5, 1.0, 0.1835], ["C", 0.6667, 0.3333, 0.1835], ["C", 0.8333, 0.6667, 0.1835], ["C", 0.8333, 0.1667, 0.1835], ["Si", 1.0, 0.5, 0.226], ["Si", 0.1667, 0.8333, 0.226], ["Si", 0.0, 0.0, 0.226], ["Si", 0.1667, 0.3333, 0.226], ["Si", 0.3333, 0.6667, 0.226], ["Si", 0.3333, 0.1667, 0.226], ["Si", 0.5, 0.5, 0.226], ["Si", 0.6667, 0.8333, 0.226], ["Si", 0.5, 1.0, 0.226], ["Si", 0.6667, 0.3333, 0.226], ["Si", 0.8333, 0.6667, 0.226], ["Si", 0.8333, 0.1667, 0.226], ["C", 0.1667, 0.6667, 0.2401], ["C", 0.3333, 0.0, 0.2401], ["C", 0.1667, 0.1667, 0.2401], ["C", 0.3333, 0.5, 0.2401], ["C", 0.5, 0.8333, 0.2401], ["C", 0.5, 0.3333, 0.2401], ["C", 0.6667, 0.6667, 0.2401], ["C", 0.8333, 0.0, 0.2401], ["C", 0.6667, 0.1667, 0.2401], ["C", 0.8333, 0.5, 0.2401], ["C", 0.0, 0.8333, 0.2401], ["C", 0.0, 0.3333, 0.2401], ["H", 0.1667, 0.6667, 0.2641], ["H", 0.3333, 0.0, 0.2641], ["H", 0.1667, 0.1667, 0.2641], ["H", 0.3333, 0.5, 0.2641], ["H", 0.5, 0.8333, 0.2641], ["H", 0.5, 0.3333, 0.2641], ["H", 0.6667, 0.6667, 0.2641], ["H", 0.8333, 0.0, 0.2641], ["H", 0.6667, 0.1667, 0.2641], ["H", 0.8333, 0.5, 0.2641], ["H", 0.0, 0.8333, 0.2641], ["H", 0.0, 0.3333, 0.2641], ["Be", 0.6607, 0.7866, 0.8831], ["Be", 0.4504, 0.5921, 0.829], ["O", 0.0772, 0.615, 0.818], ["O", 0.4066, 0.1706, 0.7336], ["O", 0.3333, 0.6404, 0.8172], ["O", 0.7296, 0.9599, 0.8701], ["O", 0.8538, 0.9224, 0.7516], ["O", 0.5494, 0.1199, 0.8921], ["La", 0.6629, 0.5404, 0.9235], ["O", 0.2086, 0.1835, 0.9139], ["Be", 0.3462, 0.3347, 0.9102], ["Be", 0.9171, 0.3861, 0.8951], ["O", 0.8202, 0.1532, 0.8212], ["Be", 0.3284, 0.4843, 0.9495], ["O", 0.5314, 0.3167, 0.7859], ["O", 0.436, 0.806, 0.7691], ["Be", 0.5129, 0.8559, 0.6652], ["O", 0.3548, 0.6549, 0.9615], ["O", 0.6292, 0.2993, 0.652], ["O", 0.1439, 0.3344, 0.6537], ["La", 0.7048, 0.0201, 0.7774], ["Be", 0.5135, 0.5082, 0.7656], ["O", 0.3356, 0.469, 0.9155], ["O", 0.3548, 0.3861, 0.756], ["O", 0.5466, 0.0951, 0.7674], ["O", 0.1694, 0.6446, 0.6969], ["O", 0.0346, 0.8222, 0.9156], ["Be", 0.9934, 0.3387, 0.6643], ["O", 0.9688, 0.3519, 0.6987], ["O", 0.6527, 0.8352, 0.964], ["O", 0.8415, 0.0438, 0.6995], ["Be", 0.4372, 0.1551, 0.7683], ["O", 0.4714, 0.7954, 0.6977], ["O", 0.5768, 0.7218, 0.849], ["O", 0.633, 0.4386, 0.8399], ["O", 0.3669, 0.0937, 0.8418], ["La", 0.5778, 0.6199, 0.6972], ["Be", 0.9389, 0.7718, 0.8881], ["O", 0.8403, 0.4607, 0.9149], ["O", 0.9667, 0.0025, 0.6509], ["La", 0.7957, 0.7138, 0.8289], ["Be", 0.8344, 0.0216, 0.6648], ["O", 0.1526, 0.8818, 0.7255], ["O", 0.1784, 0.8402, 0.9647], ["O", 0.6889, 0.3622, 0.9634], ["O", 0.3434, 0.1837, 0.6526], ["Be", 0.8569, 0.116, 0.856], ["O", 0.5371, 0.9501, 0.8285], ["O", 0.1703, 0.3523, 0.9651], ["Be", 0.0176, 0.3273, 0.9499], ["O", 0.0334, 0.3768, 0.9178], ["O", 0.812, 0.5292, 0.7959], ["O", 0.319, 0.1596, 0.9634], ["Be", 0.317, 0.6478, 0.6913], ["O", 0.5036, 0.375, 0.6997], ["La", 0.3063, 0.0486, 0.8898], ["La", 0.3108, 0.8848, 0.8094], ["O", 0.6653, 0.8648, 0.652], ["Be", 0.9618, 0.5384, 0.7922], ["Be", 0.6011, 0.8781, 0.8469], ["Be", 0.1796, 0.1291, 0.9465], ["O", 0.8641, 0.1941, 0.9623], ["O", 0.649, 0.5684, 0.7441], ["Be", 0.6526, 0.4253, 0.8051], ["O", 0.841, 0.2353, 0.8782], ["O", 0.1555, 0.8146, 0.6521], ["O", 0.024, 0.5049, 0.6505], ["Be", 0.8762, 0.6787, 0.6839], ["La", 0.3899, 0.9276, 0.7279], ["O", 0.0289, 0.1423, 0.7859], ["Be", 0.8503, 0.9279, 0.7177], ["La", 0.2784, 0.2382, 0.8046], ["O", 0.7757, 0.7274, 0.8866], ["O", 0.864, 0.6958, 0.9632], ["La", 0.1301, 0.6467, 0.9213], ["O", 0.1099, 0.378, 0.8125], ["O", 0.5684, 0.774, 0.9119], ["Be", 0.2324, 0.3616, 0.685], ["Be", 0.0323, 0.6222, 0.8508], ["O", 0.3219, 0.5113, 0.6985], ["Be", 0.9908, 0.2094, 0.8156], ["Be", 0.6238, 0.1603, 0.6678], ["Be", 0.0035, 0.519, 0.6983], ["O", 0.847, 0.179, 0.6503], ["O", 0.9999, 0.7425, 0.8591], ["Be", 0.3375, 0.9181, 0.9491], ["O", 0.4827, 0.4997, 0.9636], ["O", 0.4792, 0.352, 0.8922], ["Be", 0.9642, 0.9818, 0.7778], ["O", 0.6601, 0.1584, 0.7005], ["O", 0.2858, 0.0483, 0.7834], ["La", 0.1518, 0.3643, 0.8728], ["O", 0.82, 0.6599, 0.6525], ["La", 0.6364, 0.1986, 0.8459], ["O", 0.9877, 0.4822, 0.965], ["O", 0.0207, 0.1512, 0.8485], ["Be", 0.1662, 0.6769, 0.6628], ["O", 0.8856, 0.5638, 0.7037], ["O", 0.3283, 0.8709, 0.9169], ["O", 0.87, 0.8043, 0.7023], ["Be", 0.4901, 0.3323, 0.6656], ["Be", 0.0053, 0.8392, 0.9488], ["La", 0.6705, 0.0405, 0.9181], ["Be", 0.8357, 0.4185, 0.9478], ["Be", 0.8191, 0.1798, 0.7105], ["O", 0.2054, 0.2396, 0.7076], ["Be", 0.3631, 0.293, 0.7254], ["O", 0.9634, 0.8586, 0.7956], ["O", 0.0479, 0.5253, 0.8738], ["La", 0.1435, 0.0167, 0.6875], ["Be", 0.5197, 0.7423, 0.9442], ["La", 0.9343, 0.7223, 0.7485], ["La", 0.0892, 0.3571, 0.7481], ["Be", 0.4321, 0.6873, 0.7882], ["O", 0.5261, 0.611, 0.794], ["O", 0.5179, 0.0038, 0.6521], ["O", 0.4871, 0.9931, 0.9641], ["O", 0.0197, 0.5319, 0.7618], ["Be", 0.1705, 0.538, 0.8144], ["O", 0.4994, 0.4781, 0.6505], ["O", 0.8381, 0.2121, 0.7461], ["O", 0.3807, 0.4319, 0.8444], ["Be", 0.4982, 0.4084, 0.859], ["O", 0.0328, 0.9979, 0.9623], ["O", 0.3328, 0.6972, 0.6507], ["La", 0.6702, 0.3404, 0.733]]}, "structure_after_r2scan": {"lattice_angstrom": [[9.228, 5.328, 0.0], [-9.228, 5.328, 0.0], [0.0, 0.0, 44.568]], "sites_fractional": [["Si", 0.9981, 0.4989, 0.6134], ["Si", 0.1613, 0.8295, 0.6153], ["Si", 0.9933, 0.9989, 0.6144], ["Si", 0.163, 0.3325, 0.6162], ["Si", 0.3272, 0.6651, 0.6143], ["Si", 0.3322, 0.1673, 0.6155], ["Si", 0.4979, 0.4963, 0.6146], ["Si", 0.6654, 0.8369, 0.6149], ["Si", 0.4999, 0.9995, 0.6148], ["Si", 0.6596, 0.3288, 0.6147], ["Si", 0.8288, 0.6638, 0.6163], ["Si", 0.834, 0.1688, 0.6129], ["C", 0.1631, 0.6662, 0.5996], ["C", 0.3312, 0.9986, 0.6022], ["C", 0.1642, 0.1661, 0.6018], ["C", 0.3306, 0.4987, 0.6018], ["C", 0.4966, 0.8317, 0.601], ["C", 0.4971, 0.3313, 0.5997], ["C", 0.6641, 0.6678, 0.6019], ["C", 0.8299, 0.0002, 0.5996], ["C", 0.6651, 0.1657, 0.6004], ["C", 0.8289, 0.4971, 0.6015], ["C", 0.9963, 0.8323, 0.6015], ["C", 1.0, 0.3337, 0.5998], ["Si", 0.166, 0.6667, 0.558], ["Si", 0.3329, 0.9997, 0.559], ["Si", 0.1664, 0.1669, 0.559], ["Si", 0.3325, 0.4994, 0.5589], ["Si", 0.4994, 0.8329, 0.5585], ["Si", 0.4995, 0.3328, 0.5581], ["Si", 0.6663, 0.6671, 0.559], ["Si", 0.8326, 0.9997, 0.5579], ["Si", 0.6663, 0.1666, 0.5582], ["Si", 0.8322, 0.4993, 0.5588], ["Si", 0.9993, 0.8329, 0.5589], ["Si", 0.0004, 0.3334, 0.558], ["C", 0.1667, 0.5, 0.5444], ["C", 0.3333, 0.8333, 0.5444], ["C", 0.1667, 1.0, 0.5444], ["C", 0.3333, 0.3333, 0.5444], ["C", 0.5, 0.6667, 0.5444], ["C", 0.5, 0.1667, 0.5444], ["C", 0.6667, 0.5, 0.5444], ["C", 0.8333, 0.8333, 0.5444], ["C", 0.6667, 1.0, 0.5444], ["C", 0.8333, 0.3333, 0.5444], ["C", 0.0, 0.6667, 0.5444], ["C", 0.0, 0.1667, 0.5444], ["Si", 0.1667, 0.5, 0.5019], ["Si", 0.3333, 0.8333, 0.5019], ["Si", 0.1667, 1.0, 0.5019], ["Si", 0.3333, 0.3333, 0.5019], ["Si", 0.5, 0.6667, 0.5019], ["Si", 0.5, 0.1667, 0.5019], ["Si", 0.6667, 0.5, 0.5019], ["Si", 0.8333, 0.8333, 0.5019], ["Si", 0.6667, 1.0, 0.5019], ["Si", 0.8333, 0.3333, 0.5019], ["Si", 0.0, 0.6667, 0.5019], ["Si", 0.0, 0.1667, 0.5019], ["C", 0.1667, 0.6667, 0.4877], ["C", 0.3333, 0.0, 0.4877], ["C", 0.1667, 0.1667, 0.4877], ["C", 0.3333, 0.5, 0.4877], ["C", 0.5, 0.8333, 0.4877], ["C", 0.5, 0.3333, 0.4877], ["C", 0.6667, 0.6667, 0.4877], ["C", 0.8333, 0.0, 0.4877], ["C", 0.6667, 0.1667, 0.4877], ["C", 0.8333, 0.5, 0.4877], ["C", 0.0, 0.8333, 0.4877], ["C", 0.0, 0.3333, 0.4877], ["Si", 0.1667, 0.6667, 0.4454], ["Si", 0.3333, 0.0, 0.4454], ["Si", 0.1667, 0.1667, 0.4454], ["Si", 0.3333, 0.5, 0.4454], ["Si", 0.5, 0.8333, 0.4454], ["Si", 0.5, 0.3333, 0.4454], ["Si", 0.6667, 0.6667, 0.4454], ["Si", 0.8333, 0.0, 0.4454], ["Si", 0.6667, 0.1667, 0.4454], ["Si", 0.8333, 0.5, 0.4454], ["Si", 0.0, 0.8333, 0.4454], ["Si", 0.0, 0.3333, 0.4454], ["C", 1.0, 0.5, 0.4314], ["C", 0.1667, 0.8333, 0.4314], ["C", 0.0, 0.0, 0.4314], ["C", 0.1667, 0.3333, 0.4314], ["C", 0.3333, 0.6667, 0.4314], ["C", 0.3333, 0.1667, 0.4314], ["C", 0.5, 0.5, 0.4314], ["C", 0.6667, 0.8333, 0.4314], ["C", 0.5, 1.0, 0.4314], ["C", 0.6667, 0.3333, 0.4314], ["C", 0.8333, 0.6667, 0.4314], ["C", 0.8333, 0.1667, 0.4314], ["Si", 1.0, 0.5, 0.3889], ["Si", 0.1667, 0.8333, 0.3889], ["Si", 0.0, 0.0, 0.3889], ["Si", 0.1667, 0.3333, 0.3889], ["Si", 0.3333, 0.6667, 0.3889], ["Si", 0.3333, 0.1667, 0.3889], ["Si", 0.5, 0.5, 0.3889], ["Si", 0.6667, 0.8333, 0.3889], ["Si", 0.5, 1.0, 0.3889], ["Si", 0.6667, 0.3333, 0.3889], ["Si", 0.8333, 0.6667, 0.3889], ["Si", 0.8333, 0.1667, 0.3889], ["C", 0.1667, 0.6667, 0.3748], ["C", 0.3333, 0.0, 0.3748], ["C", 0.1667, 0.1667, 0.3748], ["C", 0.3333, 0.5, 0.3748], ["C", 0.5, 0.8333, 0.3748], ["C", 0.5, 0.3333, 0.3748], ["C", 0.6667, 0.6667, 0.3748], ["C", 0.8333, 0.0, 0.3748], ["C", 0.6667, 0.1667, 0.3748], ["C", 0.8333, 0.5, 0.3748], ["C", 0.0, 0.8333, 0.3748], ["C", 0.0, 0.3333, 0.3748], ["H", 0.1667, 0.6667, 0.3507], ["H", 0.3333, 0.0, 0.3507], ["H", 0.1667, 0.1667, 0.3507], ["H", 0.3333, 0.5, 0.3507], ["H", 0.5, 0.8333, 0.3507], ["H", 0.5, 0.3333, 0.3507], ["H", 0.6667, 0.6667, 0.3507], ["H", 0.8333, 0.0, 0.3507], ["H", 0.6667, 0.1667, 0.3507], ["H", 0.8333, 0.5, 0.3507], ["H", 0.0, 0.8333, 0.3507], ["H", 0.0, 0.3333, 0.3507], ["Si", 0.9985, 0.4977, 0.0017], ["Si", 0.1731, 0.8335, 0.0009], ["Si", 0.0057, 0.9992, 0.9996], ["Si", 0.1687, 0.3353, 0.0023], ["Si", 0.3391, 0.6642, 0.9994], ["Si", 0.3334, 0.1666, 0.9993], ["Si", 0.5014, 0.5011, 0.0006], ["Si", 0.6669, 0.8353, 0.0002], ["Si", 0.5011, 0.0002, 0.9998], ["Si", 0.6692, 0.3369, 0.9997], ["Si", 0.8384, 0.6714, 0.9996], ["Si", 0.8389, 0.1688, 0.9991], ["C", 0.17, 0.664, 0.0133], ["C", 0.3364, 0.0022, 0.0144], ["C", 0.1675, 0.1671, 0.0142], ["C", 0.336, 0.5001, 0.0152], ["C", 0.5001, 0.8334, 0.0144], ["C", 0.5012, 0.3333, 0.0133], ["C", 0.6696, 0.6682, 0.0136], ["C", 0.8375, 0.0006, 0.0128], ["C", 0.67, 0.1679, 0.0126], ["C", 0.8348, 0.5032, 0.0145], ["C", 0.0052, 0.8343, 0.0142], ["C", 0.0011, 0.3332, 0.0153], ["Si", 0.1677, 0.666, 0.0563], ["Si", 0.3339, 0.0006, 0.0565], ["Si", 0.1665, 0.1662, 0.0565], ["Si", 0.3339, 0.5004, 0.057], ["Si", 0.4993, 0.8329, 0.0565], ["Si", 0.5, 0.333, 0.0561], ["Si", 0.6672, 0.6667, 0.0562], ["Si", 0.8343, 0.0003, 0.056], ["Si", 0.6672, 0.1667, 0.0559], ["Si", 0.8333, 0.5008, 0.0566], ["Si", 0.0008, 0.8335, 0.0565], ["Si", 0.9997, 0.3329, 0.057], ["C", 0.1667, 0.5, 0.0705], ["C", 0.3333, 0.8333, 0.0705], ["C", 0.1667, 1.0, 0.0705], ["C", 0.3333, 0.3333, 0.0705], ["C", 0.5, 0.6667, 0.0705], ["C", 0.5, 0.1667, 0.0705], ["C", 0.6667, 0.5, 0.0705], ["C", 0.8333, 0.8333, 0.0705], ["C", 0.6667, 1.0, 0.0705], ["C", 0.8333, 0.3333, 0.0705], ["C", 0.0, 0.6667, 0.0705], ["C", 0.0, 0.1667, 0.0705], ["Si", 0.1667, 0.5, 0.113], ["Si", 0.3333, 0.8333, 0.113], ["Si", 0.1667, 1.0, 0.113], ["Si", 0.3333, 0.3333, 0.113], ["Si", 0.5, 0.6667, 0.113], ["Si", 0.5, 0.1667, 0.113], ["Si", 0.6667, 0.5, 0.113], ["Si", 0.8333, 0.8333, 0.113], ["Si", 0.6667, 1.0, 0.113], ["Si", 0.8333, 0.3333, 0.113], ["Si", 0.0, 0.6667, 0.113], ["Si", 0.0, 0.1667, 0.113], ["C", 0.1667, 0.6667, 0.1271], ["C", 0.3333, 0.0, 0.1271], ["C", 0.1667, 0.1667, 0.1271], ["C", 0.3333, 0.5, 0.1271], ["C", 0.5, 0.8333, 0.1271], ["C", 0.5, 0.3333, 0.1271], ["C", 0.6667, 0.6667, 0.1271], ["C", 0.8333, 0.0, 0.1271], ["C", 0.6667, 0.1667, 0.1271], ["C", 0.8333, 0.5, 0.1271], ["C", 0.0, 0.8333, 0.1271], ["C", 0.0, 0.3333, 0.1271], ["Si", 0.1667, 0.6667, 0.1695], ["Si", 0.3333, 0.0, 0.1695], ["Si", 0.1667, 0.1667, 0.1695], ["Si", 0.3333, 0.5, 0.1695], ["Si", 0.5, 0.8333, 0.1695], ["Si", 0.5, 0.3333, 0.1695], ["Si", 0.6667, 0.6667, 0.1695], ["Si", 0.8333, 0.0, 0.1695], ["Si", 0.6667, 0.1667, 0.1695], ["Si", 0.8333, 0.5, 0.1695], ["Si", 0.0, 0.8333, 0.1695], ["Si", 0.0, 0.3333, 0.1695], ["C", 1.0, 0.5, 0.1835], ["C", 0.1667, 0.8333, 0.1835], ["C", 0.0, 0.0, 0.1835], ["C", 0.1667, 0.3333, 0.1835], ["C", 0.3333, 0.6667, 0.1835], ["C", 0.3333, 0.1667, 0.1835], ["C", 0.5, 0.5, 0.1835], ["C", 0.6667, 0.8333, 0.1835], ["C", 0.5, 1.0, 0.1835], ["C", 0.6667, 0.3333, 0.1835], ["C", 0.8333, 0.6667, 0.1835], ["C", 0.8333, 0.1667, 0.1835], ["Si", 1.0, 0.5, 0.226], ["Si", 0.1667, 0.8333, 0.226], ["Si", 0.0, 0.0, 0.226], ["Si", 0.1667, 0.3333, 0.226], ["Si", 0.3333, 0.6667, 0.226], ["Si", 0.3333, 0.1667, 0.226], ["Si", 0.5, 0.5, 0.226], ["Si", 0.6667, 0.8333, 0.226], ["Si", 0.5, 1.0, 0.226], ["Si", 0.6667, 0.3333, 0.226], ["Si", 0.8333, 0.6667, 0.226], ["Si", 0.8333, 0.1667, 0.226], ["C", 0.1667, 0.6667, 0.2401], ["C", 0.3333, 0.0, 0.2401], ["C", 0.1667, 0.1667, 0.2401], ["C", 0.3333, 0.5, 0.2401], ["C", 0.5, 0.8333, 0.2401], ["C", 0.5, 0.3333, 0.2401], ["C", 0.6667, 0.6667, 0.2401], ["C", 0.8333, 0.0, 0.2401], ["C", 0.6667, 0.1667, 0.2401], ["C", 0.8333, 0.5, 0.2401], ["C", 0.0, 0.8333, 0.2401], ["C", 0.0, 0.3333, 0.2401], ["H", 0.1667, 0.6667, 0.2641], ["H", 0.3333, 0.0, 0.2641], ["H", 0.1667, 0.1667, 0.2641], ["H", 0.3333, 0.5, 0.2641], ["H", 0.5, 0.8333, 0.2641], ["H", 0.5, 0.3333, 0.2641], ["H", 0.6667, 0.6667, 0.2641], ["H", 0.8333, 0.0, 0.2641], ["H", 0.6667, 0.1667, 0.2641], ["H", 0.8333, 0.5, 0.2641], ["H", 0.0, 0.8333, 0.2641], ["H", 0.0, 0.3333, 0.2641], ["Be", 0.66, 0.7641, 0.8831], ["Be", 0.44, 0.5638, 0.831], ["O", 0.0618, 0.5862, 0.8173], ["O", 0.3843, 0.1479, 0.7338], ["O", 0.3188, 0.6113, 0.822], ["O", 0.726, 0.9372, 0.8701], ["O", 0.8415, 0.9066, 0.7512], ["O", 0.5493, 0.0941, 0.893], ["La", 0.6499, 0.5215, 0.9229], ["O", 0.1978, 0.1676, 0.9132], ["Be", 0.3403, 0.3142, 0.9104], ["Be", 0.9146, 0.3675, 0.8951], ["O", 0.8148, 0.1257, 0.8208], ["Be", 0.3257, 0.4754, 0.9494], ["O", 0.5233, 0.2686, 0.787], ["O", 0.4021, 0.7674, 0.772], ["Be", 0.5444, 0.8825, 0.6685], ["O", 0.3537, 0.6495, 0.9614], ["O", 0.6293, 0.299, 0.6514], ["O", 0.1417, 0.3313, 0.6534], ["La", 0.6923, 0.9998, 0.7757], ["Be", 0.501, 0.4999, 0.7659], ["O", 0.3387, 0.4521, 0.9159], ["O", 0.3496, 0.3668, 0.7576], ["O", 0.5395, 0.0648, 0.759], ["O", 0.1684, 0.6429, 0.6971], ["O", 0.0276, 0.8175, 0.9154], ["Be", 0.9933, 0.3396, 0.6644], ["O", 0.977, 0.3499, 0.6994], ["O", 0.6532, 0.8374, 0.9641], ["O", 0.8465, 0.0393, 0.6993], ["Be", 0.428, 0.118, 0.7665], ["O", 0.4705, 0.793, 0.6965], ["O", 0.569, 0.6966, 0.8503], ["O", 0.6243, 0.4056, 0.8393], ["O", 0.3523, 0.0707, 0.8435], ["La", 0.5714, 0.6096, 0.6968], ["Be", 0.9378, 0.7577, 0.8871], ["O", 0.8332, 0.4407, 0.9142], ["O", 0.9711, 0.0013, 0.6507], ["La", 0.7813, 0.6787, 0.829], ["Be", 0.8423, 0.0228, 0.6645], ["O", 0.1241, 0.8635, 0.7255], ["O", 0.1875, 0.8309, 0.9643], ["O", 0.6839, 0.3577, 0.9631], ["O", 0.3412, 0.179, 0.6523], ["Be", 0.8553, 0.0934, 0.8556], ["O", 0.5292, 0.9248, 0.8288], ["O", 0.1692, 0.3488, 0.9651], ["Be", 0.0161, 0.318, 0.9501], ["O", 0.032, 0.3651, 0.918], ["O", 0.7992, 0.4974, 0.7936], ["O", 0.3163, 0.1632, 0.963], ["Be", 0.3166, 0.6442, 0.6873], ["O", 0.4963, 0.3602, 0.6999], ["La", 0.3067, 0.0338, 0.8923], ["La", 0.291, 0.8484, 0.8147], ["O", 0.6719, 0.8677, 0.6523], ["Be", 0.9541, 0.5174, 0.7898], ["Be", 0.5956, 0.8544, 0.8474], ["Be", 0.1739, 0.121, 0.9463], ["O", 0.8623, 0.1876, 0.9622], ["O", 0.6351, 0.5565, 0.7451], ["Be", 0.6437, 0.389, 0.8042], ["O", 0.843, 0.2142, 0.8783], ["O", 0.1512, 0.809, 0.652], ["O", 0.0168, 0.498, 0.6501], ["Be", 0.8701, 0.6674, 0.6837], ["La", 0.3398, 0.8697, 0.7313], ["O", 0.0304, 0.1199, 0.7856], ["Be", 0.8435, 0.9162, 0.7171], ["La", 0.2725, 0.2017, 0.8043], ["O", 0.7734, 0.7035, 0.8851], ["O", 0.855, 0.6909, 0.9626], ["La", 0.1146, 0.634, 0.9212], ["O", 0.0991, 0.3542, 0.8104], ["O", 0.5773, 0.7452, 0.9133], ["Be", 0.2261, 0.3571, 0.685], ["Be", 0.0248, 0.5982, 0.8505], ["O", 0.3195, 0.5079, 0.6979], ["Be", 0.987, 0.1856, 0.8147], ["Be", 0.6358, 0.166, 0.6664], ["Be", 0.0046, 0.5145, 0.7027], ["O", 0.848, 0.1775, 0.6501], ["O", 0.0033, 0.7244, 0.8594], ["Be", 0.3404, 0.8927, 0.9487], ["O", 0.4872, 0.5077, 0.9638], ["O", 0.4707, 0.3246, 0.8923], ["Be", 0.9501, 0.9595, 0.7778], ["O", 0.679, 0.1663, 0.6983], ["O", 0.2834, 0.0004, 0.7829], ["La", 0.1463, 0.3426, 0.873], ["O", 0.8184, 0.6535, 0.6521], ["La", 0.6342, 0.1719, 0.8468], ["O", 0.9812, 0.476, 0.9648], ["O", 0.0199, 0.1324, 0.848], ["Be", 0.1535, 0.6643, 0.6624], ["O", 0.8796, 0.5525, 0.7038], ["O", 0.3251, 0.845, 0.9162], ["O", 0.8517, 0.7876, 0.7017], ["Be", 0.4864, 0.3249, 0.6654], ["Be", 0.9806, 0.8337, 0.9469], ["La", 0.6767, 0.0208, 0.9191], ["Be", 0.829, 0.4059, 0.9475], ["Be", 0.8267, 0.1774, 0.7105], ["O", 0.2003, 0.2355, 0.7079], ["Be", 0.3543, 0.2777, 0.726], ["O", 0.9392, 0.8335, 0.7963], ["O", 0.0423, 0.5033, 0.8733], ["La", 0.1432, 0.012, 0.688], ["Be", 0.5233, 0.7232, 0.9455], ["La", 0.9066, 0.6992, 0.7483], ["La", 0.09, 0.3411, 0.749], ["Be", 0.4138, 0.6613, 0.7921], ["O", 0.5133, 0.5916, 0.7956], ["O", 0.5246, 0.0064, 0.6522], ["O", 0.4889, 0.9894, 0.9631], ["O", 0.0201, 0.5248, 0.7594], ["Be", 0.1568, 0.5108, 0.8156], ["O", 0.4973, 0.4724, 0.6505], ["O", 0.8391, 0.1977, 0.7465], ["O", 0.3734, 0.401, 0.8441], ["Be", 0.4891, 0.3743, 0.8586], ["O", 0.0266, 0.992, 0.9619], ["O", 0.3097, 0.6728, 0.6506], ["La", 0.6539, 0.3133, 0.7322]]}, "definitions": "The barrier for holes is the channel's valence edge less the insulator's, and that for electrons is the insulator's conduction edge less the channel's. By our own rule, the glass's valence edge passes over one filled level for every 20 anions, which in oxides usually puts it 0.2 to 0.7 eV under the highest, and with nitrogen can put it further. Its conduction edge passes over up to as many empty levels that are spread over fewer than ten atoms.", "run_times": ["r²SCAN and HSE06 on the channel's crystal (8 atoms): 8 s on 16 vCPUs (Intel Xeon).", "melt, quench and vibrations of the glass with PET-MAD, 6 runs (129 atoms): 2,774 to 3,009 s each on 4 vCPUs (AMD EPYC).", "r²SCAN relaxation of the glass in the DFT code, 6 runs (129 atoms): 213 to 464 s each on 16 vCPUs (AMD EPYC, Intel Xeon).", "levels of the glass in the DFT code, once with HSE06 and twice with dielectric-dependent PBE0, 6 runs (129 atoms): 229 to 921 s each on 16 vCPUs (AMD EPYC, Intel Xeon).", "melt and quench of the insulator on the channel with PET-MAD, 10 runs (294 atoms): 1,230 to 1,752 s each on 16 vCPUs (AMD EPYC, Intel Xeon).", "r²SCAN relaxation of the stack in the DFT code, 10 runs (390 atoms): 127 to 499 s each on 16 vCPUs (AMD EPYC, Intel Xeon)."]}